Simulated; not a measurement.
{"formula": "CrVS4", "space_group": "P-6m2", "property": "lattice thermal conductivity", "of": {"temperature_K": 600}, "method": {"name": "the phonons' Boltzmann equation with three-phonon, four-phonon and isotope scattering but none by electrons or spins, and wave-like tunnelling between branches, on forces from r²SCAN+rVV10", "program": "The DFT code, phono3py 4.13 and FourPhonon 1.3, with our own scripts for the force constants", "known_error": "In our test of r²SCAN+rVV10 near 300 K on 14 crystals of layers or chains, and none of molecules, it was typically a factor of 1.4 from the measured value, and mostly too high. None of those was a metal or a magnet, or held hydrogen."}, "notes": ["The conductivity is a mean over directions, for the perfect lattice as it is at 0 K, whether or not that survives to this temperature.", "The force constants were fitted to the forces in 32 randomly displaced supercells, without the long-range forces of Born charges, for which the crystal's gap in r²SCAN+rVV10 is too narrow.", "Across weak bonds the value is the least sure: in three layered crystals, other random supercells moved it by 11 to 24%, and the ratio of the best direction to the worst by up to 37%.", "The strongest bonds set the cubic forces' share, which says little of a loosely held atom.", "The carriers' medians are weighted by the heat that each mode carries, and that of the free path needn't be the product of the other two. These medians follow whichever modes still carry the heat, so more scattering can raise them.", "The carriers' speed along a direction is only its part that way, and the figures that name no direction are of the mean.", "Branches are counted from the lowest at each wavevector.", "The phonons' mesh has 2,205 wavevectors, and a listed mode's share of the heat is that of all its equivalent wavevectors together. The modes nearest Γ also stand for the longer waves that the mesh misses, so their shares, and those of the lowest frequencies, depend on the mesh.", "The grains' walls are taken to scatter every phonon. The values by axis within one grain include tunnelling.", "The crystal is taken as perfectly ordered, and any mixing of its elements on one kind of site, as in a solid solution, would usually lower the conductivity, and greatly if their masses differ widely.", "As calculated, the crystal has no gap, or one of under 0.1 eV. Heat that electrons carry, which is most of a good metal's, is left out, and so is their scattering of phonons.", "An element's sites are numbered in the order in which the structure lists them.", "The heat capacity and the diffusivity too are the vibrations' alone.", "Wavevectors q are in the reciprocal axes of the conventional cell.", "The remaining notes are on the crystal's structure and ground state.", "r²SCAN+rVV10 can choose the wrong magnetic order, or give one to a crystal that really has none."], "caution": "The crystal's structure or ground state is in some doubt; see the notes after the results.", "values": {"conductivity_W_per_m_K": 22, "conductivity_by_axis_W_per_m_K": {"a": 32, "b": 32, "c": 1.6}, "isotopically_pure_conductivity_W_per_m_K": 22, "conductivity_in_100_nm_grains_W_per_m_K": 14, "conductivity_by_axis_within_one_100_nm_grain_W_per_m_K": {"a": 21, "b": 21, "c": 0.85}, "frequency_below_which_heat_is_carried_in_100_nm_grains_cm-1": {"50%": 126, "90%": 219}, "percent_of_heat_by_the_lowest_three_branches_in_100_nm_grains": 42, "lattice_thermal_diffusivity_mm2_per_s": 9.5, "isochoric_heat_capacity_MJ_per_m3_K": 2.29, "heat_carriers": {"median_free_path_nm": 45, "median_speed_km_per_s": 3.7, "median_lifetime_ps": 8.2, "percent_of_heat_capacity_that_carries_half_the_heat": 3.8}, "heat_carriers_along_the_best_direction": {"median_speed_km_per_s": 3.3, "median_lifetime_ps": 8.0, "percent_of_heat_capacity_that_carries_half_the_heat": 2.4}, "heat_carriers_along_the_worst_direction": {"median_speed_km_per_s": 1.8, "median_lifetime_ps": 25, "percent_of_heat_capacity_that_carries_half_the_heat": 0.14}, "frequency_below_which_heat_is_carried_cm-1": {"50%": 105, "90%": 197}, "percent_of_heat_by_frequency_cm-1": {"0 to 25": 4, "25 to 50": 17, "50 to 75": 15, "75 to 100": 14, "100 to 125": 12, "125 to 150": 12, "150 to 175": 10, "175 to 200": 8, "200 to 225": 4, "225 to 250": 2, "over 250": 4}, "percent_of_heat_by_branch": {"1": 12, "2": 16, "3": 16, "4": 16, "5": 18, "6": 18, "7 to 18": 4}, "modes_that_carry_the_most_heat": [{"branch": 4, "at": "q = (1/21, 0, 1/5)", "equivalent_wavevectors": 12, "frequency_cm-1": 40, "speed_km_per_s": 6.1, "lifetime_ps": 53, "percent_of_heat": 3.1}, {"branch": 3, "at": "q = (1/21, 0, 0)", "equivalent_wavevectors": 6, "frequency_cm-1": 39, "speed_km_per_s": 6.4, "lifetime_ps": 62, "percent_of_heat": 2.2}, {"branch": 2, "at": "q = (1/21, 0, 0)", "equivalent_wavevectors": 6, "frequency_cm-1": 24, "speed_km_per_s": 4.1, "lifetime_ps": 120, "percent_of_heat": 1.8}, {"branch": 2, "at": "q = (1/21, 0, 1/5)", "equivalent_wavevectors": 12, "frequency_cm-1": 26, "speed_km_per_s": 3.9, "lifetime_ps": 70, "percent_of_heat": 1.8}, {"branch": 5, "at": "q = (1/21, 1/21, 1/5)", "equivalent_wavevectors": 12, "frequency_cm-1": 66, "speed_km_per_s": 5.8, "lifetime_ps": 24, "percent_of_heat": 1.1}, {"branch": 5, "at": "q = (1/21, 0, 1/5)", "equivalent_wavevectors": 12, "frequency_cm-1": 49, "speed_km_per_s": 5.3, "lifetime_ps": 29, "percent_of_heat": 1.0}, {"branch": 6, "at": "q = (1/21, 1/21, 2/5)", "equivalent_wavevectors": 12, "frequency_cm-1": 75, "speed_km_per_s": 6.5, "lifetime_ps": 19, "percent_of_heat": 1.0}, {"branch": 4, "at": "q = (1/21, 0, 2/5)", "equivalent_wavevectors": 12, "frequency_cm-1": 43, "speed_km_per_s": 4.2, "lifetime_ps": 38, "percent_of_heat": 0.9}], "heat_capacity_weighted_anharmonic_linewidth_percent_of_frequency": 0.96, "cubic_forces_at_classical_thermal_displacements_percent_of_harmonic": 19, "four_phonon_percent_of_heat_carrying_phonons_scattering": 6, "tunnelling_percent_of_conductivity": 0}, "structure": {"cell": {"a": 3.147, "c": 12.162}, "sites": [["Cr", "1a", 0, 0, 0], ["V", "1d", "1/3", "2/3", 0.5], ["S", "2g", 0, 0, 0.3777], ["S", "2h", "1/3", "2/3", 0.1188]], "relaxed_in": "r²SCAN+rVV10", "starting_structure": "a guess, made by putting other elements into another crystal's structure, and relaxing or resizing it with learned potentials"}, "ground_state": {"method": "r²SCAN+rVV10", "program": "dft", "energy_above_hull_meV_per_atom": 103, "magnetic_order": "ferrimagnetic"}, "notes_on_the_results": {"notes": ["The forces are those of the ferrimagnetic state that was calculated, at 0 K. Its spins then have less symmetry than the crystal, so the fit averages the force constants over their domains, and misses the harmonic forces by 4.3%. Heat that the spins carry is left out, and so is their scattering of phonons. That scattering would lower the lattice's part, above all where the spins are disordered. In our test at 300 K, MnF₂, MnO and MnTe, and NiO and Fe₂O₃ with a U, came out at 0.7 to 1.4 times their measured conductivities, but Cr₂O₃ at 3.4 times.", "The conductivity would be 9% higher without four-phonon scattering, and 13% lower in the relaxation-time approximation.", "Our own correction for the longest sound waves, which phono3py's mesh samples poorly, gives 4% of the conductivity.", "By the fitted force constants, the lowest optical mode at Γ is 32 cm⁻¹, moving the atoms mostly perpendicular to c, with 55% of its kinetic energy on S (28% on S1 and 27% on S2), 22% on V and 22% on Cr; and the lowest mode of the waves that double the cell, at A, is 22 cm⁻¹, moving the atoms mostly perpendicular to c, with 55% of its kinetic energy on S (55% on S2) and 45% on Cr. Under 40 cm⁻¹ the fit can be off by tens of cm⁻¹, and can hide a weak instability. A mode can be low because its atoms are heavy, so these shares needn't show which atom is held most loosely.", "A separate calculation of its harmonic spectrum, by frozen waves, found no imaginary mode at its own wavevectors.", "The remaining notes are on the crystal's structure and ground state.", "The crystal's relaxation began in space group P3m1 with 6 atoms in the primitive cell, and ended within 0.03 Å of the higher symmetry of space group P-6m2.", "In its magnetic order, a distortion strains the crystal by up to 0.2% and shifts atoms by up to 0.01 Å, which is averaged out in the structure that is given.", "Calculated moments can open a gap as narrow as this crystal's in one that is really a metal, as r²SCAN's do in TaSe₂, though a real gap may also be wider."]}, "run_times": {"this_property": ["Drawing of randomly displaced supercells: 1 s on 4 vCPUs (AMD EPYC).", "r²SCAN+rVV10 single point, 36 runs (spin-polarised): from 44 s (72 atoms, 20 k-points) to 6.6 min (120 atoms, 36 k-points) on 16 vCPUs (AMD EPYC), summing to 85 min.", "phono3py and FourPhonon, phonon Boltzmann transport with three-phonon scattering and randomly sampled four-phonon processes, after a fit of force constants to given forces (6 atoms, 2,205 three-phonon q-points): 4.1 min on 16 vCPUs (AMD EPYC).", "Together these used 24 vCPU-hours."]}}